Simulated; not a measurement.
{"formula": "Lu2Ge2O7", "space_group": "C2/m", "property": "infrared spectrum", "method": {"name": "r²SCAN, from the harmonic vibrations at Γ and the Born charges", "program": "dft", "known_error": "In our tests of r²SCAN on 200 measured infrared and Raman lines of 41 crystals, half of the frequencies were within 1.6% and nine in ten within 7%, soft ones worst, but no intensity was compared with a measurement."}, "notes": ["By symmetry, the optical modes are 8Ag + 7Bg, seen in Raman spectra alone; and 6Au + 9Bu, seen in infrared spectra alone.", "Only a few kinds of bond are examined in naming a mode's motion, so it may also stretch others.", "The lines are at their harmonic, transverse frequencies. Stability away from Γ wasn't calculated. Intensities are areas, averaged over directions and for a mole of the formula as it's written. A relative one has the largest as 100, and is null where symmetry forbids the line. Brackets give the direction of the field that is absorbed. Only the main shares of the kinetic energy are given.", "The remaining notes are on the crystal's structure and ground state.", "The gap in r²SCAN is typically 20 to 30% too narrow, by our tests."], "values": {"infrared_active_lines": 15, "strongest_line_cm-1": 721, "its_intensity_km_per_mol": 1635, "total_intensity_km_per_mol": 7702, "highest_polar_longitudinal_frequency_cm-1": 1029, "lines": [{"frequency_cm-1": 46, "symmetry": "Au (∥ b)", "relative_intensity": 4, "raman_active": false, "kinetic_energy": "O 87%", "motion": "bends Ge₂O₇ groups"}, {"frequency_cm-1": 76, "symmetry": "Bu (⊥ b)", "relative_intensity": 4, "raman_active": false, "kinetic_energy": "O 87%", "motion": "bends Ge₂O₇ groups"}, {"frequency_cm-1": 96, "symmetry": "Bg", "relative_intensity": null, "raman_active": true, "kinetic_energy": "Lu 92%"}, {"frequency_cm-1": 133, "symmetry": "Bg", "relative_intensity": null, "raman_active": true, "kinetic_energy": "Lu 48%, Ge 30%, O 22%"}, {"frequency_cm-1": 134, "symmetry": "Ag", "relative_intensity": null, "raman_active": true, "kinetic_energy": "Lu 79%"}, {"frequency_cm-1": 158, "symmetry": "Bu (⊥ b)", "relative_intensity": 2, "raman_active": false, "kinetic_energy": "Ge 55%, Lu 35%"}, {"frequency_cm-1": 161, "symmetry": "Bg", "relative_intensity": null, "raman_active": true, "kinetic_energy": "O 51%, Lu 44%"}, {"frequency_cm-1": 200, "symmetry": "Au (∥ b)", "relative_intensity": 5, "raman_active": false, "kinetic_energy": "O 82%", "motion": "bends Ge₂O₇ groups"}, {"frequency_cm-1": 216, "symmetry": "Bu (⊥ b)", "relative_intensity": 40, "raman_active": false, "kinetic_energy": "O 66%, Lu 27%"}, {"frequency_cm-1": 246, "symmetry": "Ag", "relative_intensity": null, "raman_active": true, "kinetic_energy": "O 47%, Ge 37%, Lu 16%", "motion": "turns Ge₂O₇ groups"}, {"frequency_cm-1": 259, "symmetry": "Au (∥ b)", "relative_intensity": 3, "raman_active": false, "kinetic_energy": "O 42%, Ge 38%, Lu 20%"}, {"frequency_cm-1": 293, "symmetry": "Bu (⊥ b)", "relative_intensity": 30, "raman_active": false, "kinetic_energy": "O 88%", "motion": "bends Ge₂O₇ groups"}, {"frequency_cm-1": 297, "symmetry": "Bu (⊥ b)", "relative_intensity": 15, "raman_active": false, "kinetic_energy": "O 46%, Ge 42%", "motion": "bends Ge₂O₇ groups"}, {"frequency_cm-1": 299, "symmetry": "Ag", "relative_intensity": null, "raman_active": true, "kinetic_energy": "O 63%, Ge 35%", "motion": "bends Ge₂O₇ groups"}, {"frequency_cm-1": 314, "symmetry": "Bg", "relative_intensity": null, "raman_active": true, "kinetic_energy": "O 48%, Ge 40%", "motion": "turns Ge₂O₇ groups"}, {"frequency_cm-1": 323, "symmetry": "Ag", "relative_intensity": null, "raman_active": true, "kinetic_energy": "Ge 51%, O 49%", "motion": "bends Ge₂O₇ groups"}, {"frequency_cm-1": 371, "symmetry": "Ag", "relative_intensity": null, "raman_active": true, "kinetic_energy": "O 69%, Ge 29%", "motion": "bends Ge₂O₇ groups"}, {"frequency_cm-1": 378, "symmetry": "Au (∥ b)", "relative_intensity": 52, "raman_active": false, "kinetic_energy": "O 88%", "motion": "bends Ge₂O₇ groups"}, {"frequency_cm-1": 397, "symmetry": "Bg", "relative_intensity": null, "raman_active": true, "kinetic_energy": "O 98%", "motion": "bends Ge₂O₇ groups"}, {"frequency_cm-1": 422, "symmetry": "Bu (⊥ b)", "relative_intensity": 75, "raman_active": false, "kinetic_energy": "O 91%", "motion": "bends Ge₂O₇ groups"}, {"frequency_cm-1": 430, "symmetry": "Bg", "relative_intensity": null, "raman_active": true, "kinetic_energy": "O 92%", "motion": "bends Ge₂O₇ groups"}, {"frequency_cm-1": 489, "symmetry": "Ag", "relative_intensity": null, "raman_active": true, "kinetic_energy": "O 81%, Ge 18%", "motion": "bends Ge₂O₇ groups"}, {"frequency_cm-1": 537, "symmetry": "Au (∥ b)", "relative_intensity": 9, "raman_active": false, "kinetic_energy": "O 97%", "motion": "bends Ge₂O₇ groups"}, {"frequency_cm-1": 721, "symmetry": "Bu (⊥ b)", "relative_intensity": 100, "raman_active": false, "kinetic_energy": "O 83%, Ge 17%", "motion": "stretches Ge–O antisymmetrically"}, {"frequency_cm-1": 729, "symmetry": "Au (∥ b)", "relative_intensity": 73, "raman_active": false, "kinetic_energy": "O 85%", "motion": "stretches Ge–O antisymmetrically"}, {"frequency_cm-1": 753, "symmetry": "Bu (⊥ b)", "relative_intensity": 20, "raman_active": false, "kinetic_energy": "O 95%", "motion": "stretches Ge–O"}, {"frequency_cm-1": 770, "symmetry": "Bg", "relative_intensity": null, "raman_active": true, "kinetic_energy": "O 86%", "motion": "stretches Ge–O antisymmetrically"}, {"frequency_cm-1": 781, "symmetry": "Ag", "relative_intensity": null, "raman_active": true, "kinetic_energy": "O 87%", "motion": "stretches Ge–O antisymmetrically"}, {"frequency_cm-1": 819, "symmetry": "Ag", "relative_intensity": null, "raman_active": true, "kinetic_energy": "O 97%", "motion": "stretches Ge–O symmetrically"}, {"frequency_cm-1": 986, "symmetry": "Bu (⊥ b)", "relative_intensity": 39, "raman_active": false, "kinetic_energy": "O 95%", "motion": "stretches Ge–O antisymmetrically"}]}, "structure": {"cell": {"a": 6.862, "b": 8.99, "c": 4.953, "beta": 102.37}, "sites": [["Lu", "4g", 0, 0.3071, 0], ["Ge", "4i", 0.231, 0, 0.4084], ["O", "2c", 0, 0, 0.5], ["O", "4i", 0.4023, 0, 0.7252], ["O", "8j", 0.2398, 0.1606, 0.211]], "relaxed_in": "r²SCAN", "starting_structure": "a calculated one from the Alexandria database"}, "ground_state": {"method": "r²SCAN", "program": "dft", "energy_above_hull_meV_per_atom": 28, "magnetic_order": "none"}, "notes_on_the_results": {"notes": ["The Born charges, as means over directions and each element's atoms, are 3.68 for Lu, 3.59 for Ge and −2.08 for O. A line's dipole needn't follow from the mean Born charges, since their principal values run from −3.64 to −1.19 for O.", "The remaining notes are on the crystal's structure and ground state.", "The crystal lies 28 meV per atom above another structure of this formula, one built by analogy with a form of Ho₂Ge₂O₇, in space group Fd-3m.", "Another structure of this formula, a measured one (COD 1563634) in space group P4_12_12, lies 9 meV per atom below the crystal."]}, "run_times": {"this_property": ["r²SCAN DFPT Γ-point phonons, permittivity and Born charges with their ground state (11 atoms, 75 k-points, further k-points of its own for the field's response): 28 s on 16 vCPUs (AMD EPYC)."]}}